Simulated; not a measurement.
{"formula": "Pb2Ti3O8", "space_group": "C2/m", "property": "point defect", "of": {"defect": "Pb on Ti's site", "site": ["Ti", "4h", 0, 0.2591, 0.5]}, "method": {"name": "r²SCAN+rVV10 supercell at one k-point, searched from several starting structures in PBEsol, corrected for its size, and set against HSE06's band edges", "program": "VASP 6.6.1, with our DFT code for the band edges and the permittivity, and pydefect 0.10.1 for the correction", "known_error": "This sort of defect wasn't checked systematically, but donors' levels deeper than 0.1 eV were 0.4 eV from measured ones on average, and anion vacancies' 0.6 eV; formation energies were 0.5 eV off for Schottky and Frenkel pairs, nearly all in halides, and a like calculation of neutral oxygen vacancies was 0.8 eV off."}, "notes": ["Charges from +2 to −2 were calculated, in a supercell of 65 atoms whose images lie 9.7 Å apart. There, at one mean-value k-point, away from Γ, VASP relaxed 18 defect structures with PBEsol, and then, with r²SCAN+rVV10, the best at each charge that the defect held. A relaxation stops, often at its first step in the second functional, once it is predicted to gain under 4 meV more in the first or 8 meV in the second, and that gain is counted. One that runs out of steps may have up to 50 meV left. The size correction (after Kumagai and Oba) uses a static permittivity of 27 to 83 by axis. Of two sites it is on the one that is lowest at a charge of 0, by 0.01 eV in PBEsol. Its other charges were started only there, and on another site its levels may differ.", "The remaining notes are on the crystal's structure and ground state.", "The gap in r²SCAN+rVV10 is typically 20 to 30% too narrow, by our tests."], "caution": "Some of these results are doubtful; see the notes after them.", "values": {"host_band_gap_eV": 2.81, "stable_charges": [0, -2], "further_charges_may_be_stable": true, "transition_levels": [{"charges": "0/-2", "above_valence_band_eV": 1.16, "below_conduction_band_eV": 1.66}], "formation_energy_with_fermi_level_at_valence_band_top_eV": {"0": 1.65, "-1": 3.17, "-2": 3.96}, "formation_energy_with_fermi_level_in_mid_gap_eV": 1.15, "growth_for_these_energies": {"favours_the_defect": "most", "chemical_potentials_from_elements_at_0_K_eV": {"Pb": -1.75, "Ti": -7.96}, "in_equilibrium_with": ["the phases into which the crystal would decompose, in its place", "O₂ gas at 1000 K and 1 bar", "solid PbTiO₃ from the Materials Project", "solid PbTi₃O₇ from the Materials Project"]}, "opposite_growth": {"chemical_potentials_from_elements_at_0_K_eV": {"Pb": 0.0, "Ti": -4.47}, "in_equilibrium_with": ["the phases into which the crystal would decompose, in its place", "elemental Pb", "solid PbTiO₃ from the Materials Project", "solid PbTi₃O₇ from the Materials Project"], "adds_to_formation_energy_eV": 1.75}, "capture_of_a_carrier": {"charge_before": -1, "captures": "hole", "zero_phonon_line_eV": 1.52, "relaxation_energy_eV": 1.06, "mean_phonon_energy_meV": 48, "huang_rhys_factor": 22.1, "classical_barrier_to_nonradiative_capture_eV": 0.05, "emission_peak_if_radiative_eV": null, "emission_width_at_300_K_eV": null}}, "structure": {"cell": {"a": 12.214, "b": 5.999, "c": 5.133, "beta": 109.71}, "sites": [["Pb", "4i", 0.2933, 0, 0.8368], ["Ti", "2a", 0, 0, 0], ["Ti", "4h", 0, 0.2591, 0.5], ["O", "4i", 0.0874, 0, 0.3974], ["O", "4i", 0.4022, 0, 0.5365], ["O", "8j", 0.0905, 0.2273, 0.8908]], "relaxed_in": "r²SCAN+rVV10", "starting_structure": "a calculated one, made by putting other elements into a structure from the Materials Project or the Crystallography Open Database and relaxing it with the learned potential PET-OMat"}, "ground_state": {"method": "r²SCAN+rVV10", "program": "our DFT code", "energy_above_hull_meV_per_atom": 39, "magnetic_order": "none"}, "notes_on_the_results": {"notes": ["Aligned by the mean electrostatic potential, HSE06's valence-band top lies 0.37 eV below r²SCAN+rVV10's, and its conduction-band bottom 0.57 eV above r²SCAN+rVV10's, whose gap is 1.87 eV with the supercell's settings. These values leave out spin–orbit coupling, which narrows the ground state's gap by 0.06 eV. Unless it is said below, a deep level stays put while those edges move, so its depth changes by that edge's shift.", "The level (0/−2) takes more than one electron at once (negative U), and there the charge −1 lies 0.36 eV higher.", "At a charge of 0, it has 6 O at 2.11 to 2.25 Å, where Ti had 6 O at 1.92 to 2.05 Å. At a charge of +2, it has 6 O at 2.11 to 2.28 Å, where Ti had 6 O at 1.92 to 2.05 Å. At a charge of −2, it has 6 O at 2.33 to 2.52 Å, where Ti had 6 O at 1.92 to 2.05 Å, and lies 0.4 Å off the site, and one O atom has moved 0.8 Å away from the defect's site.", "These energies put the crystal 39 meV per atom above its competing phases of other formulas, so it is taken as level with them, which narrows the chemical potentials' range or fixes them.", "At a charge of −1 the defect can capture a hole from the valence-band top, which frees 1.52 eV. The atoms then move, by 3.8 amu^½ Å in mass-weighted distance, and give 1.06 eV to phonons, so the emission peaks at 0.46 eV. Of that relaxation, 0.29 eV is the correction for the cell's size, mostly for the ions' polarisation beyond it. The motion and its forces are only those within the cell. By the forces that set off that motion, the phonons' mean energy is 48 meV, and so the Huang–Rhys factor is 22. That makes the band 0.53 eV wide at half its height in the cold, and 0.62 eV at 300 K. The two states' parabolas cross 0.05 eV up, which is the classical barrier to capture without light. Any error in HSE06's gap passes into these energies. This capture is at the level (0/−1), 1.52 eV above the valence-band top and 1.29 eV below the conduction-band bottom. That isn't among the levels above, since the state at a charge of −1 misses being stable by 0.36 eV where it comes nearest. In that state, with one unpaired electron and 64% of the atoms' spin on one Pb and three O, it has 6 O at 2.25 to 2.41 Å, where Ti had 6 O at 1.92 to 2.05 Å. Stiff modes rule the phonons' mean energy, so the Huang–Rhys factor is a lower bound. By these energies so much of what the capture frees goes to phonons that it would hardly give light, so its peak and width are only for information. In our tests in GaN, this method's emission peaks were 0.15 to 0.9 eV too low.", "At a charge of +2, but for the move of the valence-band top to HSE06's, holes are bound hardly more deeply than in the perfect crystal, if at all, and may lie on the host. So that charge isn't counted. The charge +1 misses being stable by 0.16 eV. But its hole is taken to move with the valence-band top from r²SCAN to HSE06, which adds 0.37 eV, while those at +2 aren't, in much the same structure. So it may be stable, and its energy and levels aren't settled. Whether a charge more positive than 0 is stable isn't known, since that turns on an energy that this method can't give.", "These numbers aren't settled, and are only for information. With the Fermi level at the valence-band top, the formation energy came out at 1.30 eV at a charge of +2 and 1.64 eV at +1. A localised carrier's energy is from an orbital of the distorted cell without it, and moves with its band edge from r²SCAN to HSE06. Counted from the valence-band top, the runs put the level (+2/0) at 0.17 eV.", "O₂ is taken as no richer than at 1000 K and 1 bar, and all else is at 0 K. With the Fermi level less than 0.83 eV below the conduction-band bottom its energy is below zero, so it would form until it had pushed the Fermi level back.", "An electron that might trap itself beside it wasn't sought. This Pb has no valence electron left to give once the defect's charge is 0, so at +2 the further holes are on the host's atoms. Only the nearest neighbours are listed, so longer bonds may be left out. In such a compound of Pb and Ti, HSE06's gap may be too wide as well as too narrow, and the levels' depths err with it. The edges' error also passes into the formation energies of charged states, and of those with a shallow or localised carrier."]}, "run_times": {"this_property": ["Our DFT code, r²SCAN single point, 2 runs (13 atoms): 8 s (60 k-points) and 14 s (240 k-points) on 4 vCPUs (Intel Xeon 6975P-C).", "Our DFT code, r²SCAN single point with band energies, 3 runs (13 atoms): from 10 s (60 k-points, bands at 10 k-points) to 32 s (60 k-points, bands at 116 k-points) on 4 vCPUs, summing to 56 s.", "Our DFT code, HSE06 single point (13 atoms, 60 k-points): 39 s on 16 vCPUs (AMD EPYC).", "Our DFT code, r²SCAN DFPT Γ-point phonons, permittivity and Born charges with their ground state (13 atoms, 84 k-points, further k-points of its own for the field's response): 1.9 min on 4 vCPUs (Intel Xeon Platinum 8488C).", "pydefect, finite-size charge corrections, 25 runs: 2 to 5 s each on 4 vCPUs (AMD EPYC), summing to 61 s.", "Its runs, timed or not, include those on the perfect crystal, and any on an element, but not those behind its hull of competing phases."]}}